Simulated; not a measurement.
{"formula": "Li3CrO4Cl", "space_group": "P4/nmm", "property": "spin–orbit splittings at the band edges", "method": {"name": "r²SCAN with spin–orbit coupling", "program": "dft", "known_error": "In our tests on 11 semiconductors with no atom heavier than tellurium, r²SCAN's split-off energies were typically 5% under the measured ones (in Carrier and Wei, arXiv:cond-mat/0403409), while its gaps are usually too narrow, and its spin splittings have had only one test against measurement (Sakano et al., arXiv:1205.3005)."}, "notes": ["The bands, and so the gap, were made self-consistent with spin–orbit coupling, with no atom moved.", "The crystal has an inversion, which with time reversal keeps every level twofold, so no band's spins are split.", "The remaining notes are on the crystal's structure and ground state.", "In a chromate or an alkali metal's vanadate, the gap in r²SCAN can be too wide, as four were by 15 to 23% in our tests."], "structure": {"origin_choice": 2, "cell": {"a": 6.71, "c": 4.783}, "sites": [["Li", "2c", 0.25, 0.25, 0.3452], ["Li", "4d", 0, 0, 0], ["Cr", "2b", 0.75, 0.25, 0.5], ["Cl", "2c", 0.25, 0.25, 0.8252], ["O", "8i", 0.25, 0.5548, 0.2924]], "relaxed_in": "r²SCAN", "starting_structure": "a calculated one from the Materials Project"}, "values": {"r²SCAN_gap_without_the_coupling_eV": 2.84, "r²SCAN_gap_with_the_coupling_eV": 2.84, "valence_top_at": "Γ", "conduction_bottom_at": "Γ", "valence_spin_splitting_meV": 0, "valence_spin_splitting_coefficient_α_eV_Å": 0, "conduction_spin_splitting_meV": 0, "conduction_spin_splitting_coefficient_α_eV_Å": 0}, "ground_state": {"method": "r²SCAN", "program": "dft", "energy_above_hull_meV_per_atom": 15, "magnetic_order": "none"}, "notes_on_the_results": {"notes": ["Without the coupling, neither edge is a threefold level that lies clear of the other bands, so no split-off energy is given."]}, "run_times": {"this_property": ["r²SCAN+SOC single point with band energies (18 atoms, 48 k-points, with a search for the band edges over many further k-points): 10 s on 16 vCPUs (Intel Xeon)."]}}